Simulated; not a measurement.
{"formula": "Rb2NbI5Cl", "space_group": "I4mm", "property": "band gap", "method": {"name": "HSE06, without phonons or spin–orbit coupling", "program": "dft", "known_error": "In our one test on a magnet of a 4d or 5d metal HSE06's gap was about 2 eV wider than the measured one, and in 44 magnetic insulators of 3d metals it missed by 0.7 eV on average."}, "notes": ["Whether the gap is direct is judged in the zone of the magnetic cell, which is twice as large as the crystal's primitive cell and folds its bands.", "Spin–orbit coupling, which is left out, may narrow this gap.", "In our tests on 207 iodides, it took 0.2 eV off the gap in the median, and up to 0.5.", "An atomic sphere holds only a third to three quarters of a 4d or 5d ion's spin.", "The remaining notes are on the crystal's structure and ground state.", "r²SCAN+rVV10 can choose the wrong magnetic order, or give one to a crystal that really has none."], "values": {"band_gap_eV": 1.52, "gap_type": "direct", "least_direct_gap_eV": 1.52, "band_gap_with_spin_orbit_eV": null, "sizes_of_the_largest_moments_within_atomic_spheres_μB": {"Nb": 0.62}}, "structure": {"cell": {"a": 8.385, "c": 9.982}, "sites": [["Rb", "4b", 0, 0.5, 0], ["Nb", "2a", 0, 0, 0.2447], ["I", "2a", 0, 0, 0.5187], ["I", "8c", 0.2397, 0.2397, 0.2501], ["Cl", "2a", 0, 0, 0.0092]], "relaxed_in": "r²SCAN+rVV10", "starting_structure": "a calculated one from the Alexandria database"}, "ground_state": {"method": "r²SCAN+rVV10", "program": "dft", "energy_above_hull_meV_per_atom": 7, "band_gap_eV": 0.56, "band_gap_with_spin_orbit_eV": 0.53, "magnetic_order": "antiferromagnetic"}, "notes_on_the_results": {"notes": ["HSE06 with spin–orbit coupling isn't set up here for magnets. The change that the coupling makes in r²SCAN+rVV10 would leave a gap of 1.49 eV, but what it does to this partly filled shell there needn't hold in HSE06."]}, "run_times": {"this_property": ["HSE06 single point with band energies (18 atoms, 16 k-points, bands at 4 k-points, spin-polarised): 3.2 min on 32 vCPUs (Intel Xeon)."]}}